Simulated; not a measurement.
{"formula": "GeSi", "space_group": "F-43m", "property": "doping limits", "method": {"name": "r²SCAN supercells of the charged native defects, at one k-point, corrected for their size, and set against HSE06's band edges", "program": "VASP 6.6.1, with our DFT code for the band edges and the permittivity, and pydefect 0.10.1 for the correction", "known_error": "Where two crystals' limits differed by 0.75 eV or more, the one with the lower value had reached the higher measured carrier density in 26 of 26 p-type pairs, mostly against three oxides, and 36 of 47 n-type ones, and in wide gaps the limits can be too hopeful by 0.7 eV or more."}, "notes": ["A limit is the Fermi level at which the first of these native defects costs nothing, and says nothing of whether a dopant dissolves or is shallow."], "caution": "Some of these results are doubtful; see the notes after them.", "values": {"host_band_gap_eV": 1.1, "p_type_limit_above_valence_band_eV": -1.51, "n_type_limit_below_conduction_band_eV": -0.66, "growth_for_these_limits": "the only one that competing phases leave"}, "structure": {"cell": {"a": 5.545}, "sites": [["Ge", "4a", 0, 0, 0], ["Si", "4c", 0.25, 0.25, 0.25]], "relaxed_in": "r²SCAN", "starting_structure": "a calculated one from the Materials Project"}, "ground_state": {"method": "r²SCAN", "program": "our DFT code", "energy_above_hull_meV_per_atom": 13, "magnetic_order": "none"}, "notes_on_the_results": {"notes": ["The limits are from vacancies of Ge and Si; interstitial Ge and Si. Net charges are in brackets, with any spin. With its electrons paired, each is taken at its usual charges, or, if it has none, at growing charges of both signs, up to one that is too great for it, and beyond 4 only as far as its ions' full charges lead. Unpaired electrons are tried where one of those states has a level for them. A listed state needn't be the defect's stable one anywhere in the gap, and at a high charge may include carriers that the host traps beside it. The supercell has 54 atoms, and its images lie 11.8 Å apart. There, at one mean-value k-point, away from Γ, VASP relaxed 50 defect structures with PBEsol, and then, with r²SCAN, each defect's best at each charge that it held. A relaxation stops, often at its first step in the second functional, once it is predicted to gain under 4 meV more in the first or 8 meV in the second, and that gain is counted. One that runs out of steps may have up to 50 meV left. The size correction (after Kumagai and Oba) uses a static permittivity of 13.0.", "Aligned by the mean electrostatic potential, HSE06's valence-band top lies 0.20 eV below r²SCAN's, and its conduction-band bottom 0.13 eV above r²SCAN's, whose gap is 0.78 eV with the supercell's settings. The chemical potentials are bounded by the crystal's competing phases, calculated in our DFT code with r²SCAN at 0 K. Any lower form of its own formula is ignored. These energies put the crystal 13 meV per atom above its competing phases of other formulas, which is within the functional's error, so it is taken as level with them, which narrows the chemical potentials' range or fixes them.", "p-type limit: −1.51 eV, counted from the valence-band top into the gap, and so inside the band. Only with the Fermi level there would interstitial Ge (2+) cost nothing. This is with chemical potentials, counted from the elements at 0 K, of 0.00 eV for Ge and 0.00 eV for Si, in equilibrium with elemental Ge and elemental Si.", "In that growth, with the Fermi level at the valence-band top, the formation energies, in the order in which the donors would pin it, are 3.01 eV for interstitial Ge (2+), 3.08 eV for interstitial Si (2+), 4.08 eV for the Ge vacancy (2+), 3.56 eV for interstitial Ge (+, spin 1/2), 3.66 eV for the Ge vacancy (+, spin 1/2) and 3.67 eV for interstitial Si (+, spin 1/2). Where a defect costs more at a greater charge, by these energies it never takes that charge with the Fermi level in the gap. Interstitial Ge (2+) has 4 Si at 2.50 to 2.54 Å and 6 Ge at 2.85 Å.", "n-type limit: −0.66 eV, counted from the conduction-band bottom into the gap, and so inside the band. Only with the Fermi level there would the Ge vacancy (4−) cost nothing. This is in the same growth.", "In that growth, with the Fermi level at the conduction-band bottom, the formation energies, in the order in which the acceptors would pin it, are 2.64 eV for the Ge vacancy (4−), 2.01 eV for the Si vacancy (3−, spin 1/2), 2.79 eV for the Si vacancy (4−), 2.20 eV for the Ge vacancy (3−, spin 1/2), 1.88 eV for the Si vacancy (2−), 2.12 eV for the Ge vacancy (2−), 4.48 eV for interstitial Ge (2−), 2.38 eV for the Si vacancy (−, spin 1/2), 2.63 eV for the Ge vacancy (−, spin 1/2) and 4.01 eV for interstitial Ge (−, spin 1/2). Where a defect costs more at a greater charge, by these energies it never takes that charge with the Fermi level in the gap. Around the Ge vacancy (4−), one Si atom nearby moves 1.9 Å, into the empty site, and then has 3 Si at 2.43 Å.", "The Ge vacancy (4+), the Ge vacancy (3+), interstitial Ge (4+), interstitial Ge (3+), interstitial Si (4+) and interstitial Si (3+) are left out, since each doesn't hold that charge here, and takes electrons from the valence band or from distant atoms. Interstitial Ge (4−) and interstitial Ge (3−) are left out, since each doesn't hold that charge here, and gives electrons to the conduction band or to distant atoms. Whether a defect holds a charge was tested only in PBEsol or r²SCAN, so a state that is left out might be held with the Fermi level between r²SCAN's band edge and HSE06's. Both limits lie beyond r²SCAN's own band edges, so such a state could pin the Fermi level sooner. A hole or an electron in a wide orbital that is made of a band's own states is taken to move with that band's edge from r²SCAN to HSE06. The formation energies above include that change, which is 0.13 eV for interstitial Si (+, spin 1/2), 0.20 eV for the Ge vacancy (−, spin 1/2), 0.25 eV for the Si vacancy (4−) and 0.20 eV for the Si vacancy (−, spin 1/2). Far inside a band, a charge state that wasn't calculated can form first. So may one that the defect doesn't hold at the band's edge. Such a limit can therefore be too hopeful, by up to about 1 eV.", "Another form of this crystal is 5 meV per atom lower, so this one may be unstable to a distortion that this supercell can't hold.", "The remaining notes are on the crystal's structure and ground state.", "At its size, the gap in r²SCAN is typically 20 to 40% too narrow, by our tests, and can be under half the real one."]}, "run_times": {"this_property": ["Our DFT code, r²SCAN single point (2 atoms, 6×6×6 k-mesh): 2 s on 4 vCPUs (AMD EPYC 9R05).", "Our DFT code, HSE06 single point with band energies (2 atoms, 7×7×7 k-mesh, bands at 2 k-points): 6 s on 16 vCPUs (AMD EPYC).", "Our DFT code, r²SCAN single point with band energies (2 atoms, 432 k-points, bands at 4 k-points): 3 s on 4 vCPUs (Intel Xeon 6975P-C).", "Our DFT code, r²SCAN DFPT Γ-point phonons, permittivity and Born charges with their ground state (2 atoms, 7×7×7 k-mesh, 10×10×10 k-mesh for the density and further k-points of its own for the field's response): 12 s on 4 vCPUs (Intel Xeon 6975P-C).", "pydefect, finite-size charge corrections, 68 runs: 2 to 4 s each on 4 vCPUs (AMD EPYC), summing to 3.0 min.", "Its runs, timed or not, include those on the perfect crystal, and any on an element, but not those behind its hull of competing phases."]}}